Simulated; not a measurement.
{"formula": "CaGaTeO6", "space_group": "P-31c", "property": "electric field gradients and quadrupole couplings", "method": {"name": "r²SCAN", "program": "dft", "known_error": "In our tests on 74 crystals, none a known magnet or with a U, 83 quadrupole couplings lay typically 10% from the measured ones, but small ones can be far off, and in four salts with nearly degenerate d orbitals Fe's Mössbauer splittings were mostly 1.6 to 3 times too large."}, "notes": ["The gradients are for atoms at rest. Vzz is the tensor's principal value of largest size. A coupling is the size of eQVzz/h, for the isotope's tabulated quadrupole moment Q (Stone, IAEA, INDC(NDS)-0833, 2021).", "Spin–orbit coupling is left out, which can move the gradients at and beside Te. In our tests it moved some heavy elements' by next to nothing, and Bi's in Bi₂Se₃ by over half.", "The gradients are those of the magnetic state, whose order, uneven filling of the orbitals or slight distortion can give a site a gradient or an asymmetry that the structure's symmetry forbids. Where it makes a site's atoms differ, the largest is given. An NQR line leaves out the hyperfine field of that order, which would split it.", "The remaining notes are on the crystal's structure and ground state.", "Without a U, r²SCAN can turn an insulating oxide or halide with moments into a metal.", "r²SCAN can give a metal moments that are too large, or that the real one lacks, and can choose the wrong order."], "caution": "Some of these results are doubtful; see the notes after them.", "values": {"sites": {"Ca": {"Vzz_1e21_V_per_m2": -1.05, "asymmetry": 0.0, "isotope": "43Ca", "quadrupole_coupling_size_MHz": 1.03, "highest_NQR_line_MHz": 0.221}, "Ga": {"Vzz_1e21_V_per_m2": 2.31, "asymmetry": 0.0, "Vzz_axis": "along c", "isotope": "69Ga", "quadrupole_coupling_size_MHz": 9.53, "highest_NQR_line_MHz": 4.77}, "Te": {"Vzz_1e21_V_per_m2": 3.0, "asymmetry": 0.0}, "O": {"Vzz_1e21_V_per_m2": 7.87, "asymmetry": 0.58, "isotope": "17O", "quadrupole_coupling_size_MHz": 4.87, "highest_NQR_line_MHz": 1.38}}}, "structure": {"cell": {"a": 5.159, "c": 9.937}, "sites": [["Ca", "2b", 0, 0, 0], ["Ga", "2c", "1/3", "2/3", 0.25], ["Te", "2d", "2/3", "1/3", 0.25], ["O", "12i", 0.0088, 0.3713, 0.6431]], "relaxed_in": "r²SCAN", "starting_structure": "a calculated one from the Alexandria database"}, "ground_state": {"method": "r²SCAN", "program": "dft", "energy_above_hull_meV_per_atom": 129, "magnetic_order": "ferromagnetic"}, "notes_on_the_results": {"notes": ["By Löwdin's projections, Ga's p orbital along the axis of Vzz holds 0.42 electrons, and the two across it 0.44 each on average. These counts move charge from anions to cations, so they compare only between sites with like neighbours, and to about 0.03 electron. In our tests an imbalance of under 0.2 electron followed the gradient poorly.", "At Ca, Te and O, a coarser mesh of k-points may change the gradient by up to a quarter, or by 0.04 × 10²¹ V/m² where it is small."]}, "run_times": {"this_property": ["r²SCAN single point with electric field gradients, 2 runs (18 atoms, spin-polarised): 27 s (500 k-points) and 56 s (1,183 k-points) on 16 vCPUs (AMD EPYC).", "r²SCAN single point (18 atoms, 500 k-points, spin-polarised): 38 s on 16 vCPUs (AMD EPYC).", "Together these used 32 vCPU-minutes."]}}